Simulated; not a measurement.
{"formula": "Y2SnTe4", "space_group": "C2/m", "property": "Seebeck coefficient against doping and temperature", "of": {"carriers": "electrons"}, "method": {"name": "Boltzmann equation at a constant relaxation time, on r²SCAN's bands with spin–orbit coupling and without rVV10", "program": "The DFT code and BoltzTraP2 26.3.1", "known_error": "In our tests on 18 doped crystals with gaps under 1 eV in r²SCAN, it missed 76 measured coefficients by 24 μV/K in the median, and nine in ten by under 100."}, "notes": ["BoltzTraP2 interpolated the bands from 582 k-points that symmetry leaves distinct, and misses further points near the edges by about 1 meV.", "Each mass is that of one parabolic band with as many electrons and the same conductivity or Seebeck coefficient. Those are of the electrons alone, and count the undoped crystal's own among them.", "The values without an axis are for grains of all orientations side by side. In so low a symmetry the axes are the conductivity's principal ones, which are found anew at each doping and temperature.", "While one sign of carrier conducts, the coefficient depends on how the relaxation time changes with energy, and not on its length. The second set of values has scattering in proportion to the density of states, which in doped crystals missed measurements by more, nearly always falling short, and sometimes had the wrong sign.", "The highest power factor is sought among the dopings of 10¹⁷ to 10²¹ per cm³ that give the coefficient the carriers' own sign, and leave the Fermi level within 0.5 eV of the gap.", "Doping only moves the Fermi level in the static crystal's bands, which is crude at 10²¹ per cm³. Phonon drag and polarons are left out, and whether the crystal can be so doped or so heated isn't calculated.", "The remaining notes are on the crystal's structure and ground state.", "Without spin–orbit coupling, a narrow gap in r²SCAN+rVV10 of a compound of Sb, Te, Hg or Tl can be too wide as well as too narrow."], "caution": "Some of these results are doubtful; see the notes after them.", "values": {"net_doping_per_cm3": [1e+18, 1e+19, 1e+20, 1e+21], "seebeck_coefficient_microvolt_per_K": {"300 K": [-489, -298, -139, -29], "600 K": [-544, -400, -213, -61], "900 K": [-203, -391, -258, -90]}, "seebeck_coefficient_with_scattering_by_density_of_states_microvolt_per_K": {"300 K": [-393, -204, -82, -13], "600 K": [-440, -324, -154, -33], "900 K": [-57, -300, -202, -52]}, "seebeck_coefficient_by_axis_microvolt_per_K": {"best conducting": {"300 K": [-474, -284, -134, -27], "600 K": [-550, -394, -210, -57], "900 K": [-274, -402, -255, -85]}, "second": {"300 K": [-503, -311, -145, -32], "600 K": [-546, -407, -218, -63], "900 K": [-160, -385, -262, -91]}, "third": {"300 K": [-505, -312, -140, -27], "600 K": [-530, -402, -212, -62], "900 K": [-157, -380, -258, -96]}}, "conductivity_over_relaxation_time_1e18_per_ohm_m_s": {"300 K": [0.081, 0.8, 7.3, 56], "600 K": [0.078, 0.71, 6.8, 54], "900 K": [0.35, 0.74, 6.3, 51]}, "conductivity_over_relaxation_time_by_axis_1e18_per_ohm_m_s": {"best conducting": {"300 K": [0.12, 1.1, 9.5, 71], "600 K": [0.1, 0.92, 8.8, 68], "900 K": [0.41, 0.93, 8.0, 64]}, "second": {"300 K": [0.07, 0.7, 6.8, 56], "600 K": [0.073, 0.66, 6.5, 54], "900 K": [0.35, 0.71, 6.1, 51]}, "third": {"300 K": [0.057, 0.57, 5.5, 41], "600 K": [0.06, 0.53, 5.1, 40], "900 K": [0.29, 0.57, 4.7, 39]}}, "undoped_seebeck_coefficient_microvolt_per_K": {"300 K": -340, "600 K": -195, "900 K": -142}, "undoped_seebeck_coefficient_with_scattering_by_density_of_states_microvolt_per_K": {"300 K": -157, "600 K": -3, "900 K": 1}, "undoped_seebeck_coefficient_by_axis_microvolt_per_K": {"best conducting": {"300 K": -482, "600 K": -288, "900 K": -221}, "second": {"300 K": -69, "600 K": -166, "900 K": -92}, "third": {"300 K": -404, "600 K": -99, "900 K": -93}}, "undoped_conductivity_over_relaxation_time_1e18_per_ohm_m_s": {"300 K": 4.6e-05, "600 K": 0.03, "900 K": 0.33}, "undoped_conductivity_over_relaxation_time_by_axis_1e18_per_ohm_m_s": {"best conducting": {"300 K": 6e-05, "600 K": 0.035, "900 K": 0.38}, "second": {"300 K": 4e-05, "600 K": 0.029, "900 K": 0.34}, "third": {"300 K": 3.8e-05, "600 K": 0.026, "900 K": 0.28}}, "undoped_carriers_of_each_sign_per_cm3": {"300 K": 360000000000000.0, "600 K": 2.6e+17, "900 K": 3.2e+18}, "fermi_level_above_the_conduction_band_bottom_eV": {"300 K": [-0.07, -0.01, 0.07, 0.29], "600 K": [-0.22, -0.1, 0.04, 0.29], "900 K": [-0.29, -0.2, -0.02, 0.27]}, "conductivity_mass_in_electron_masses": {"300 K": [0.35, 0.35, 0.39, 0.5], "600 K": [0.4, 0.4, 0.42, 0.52], "900 K": [0.44, 0.44, 0.45, 0.55]}, "seebeck_mass_in_electron_masses": {"300 K": [0.97, 1.0, 1.2, 0.95], "600 K": [1.1, 1.1, 1.2, 1.0], "900 K": [1.1, 1.1, 1.1, 1.1]}, "highest_power_factor_over_relaxation_time_1e10_W_per_m_K2_s": {"300 K": 14, "600 K": 34, "900 K": 53}, "doping_at_that_power_factor_per_cm3": {"300 K": 1e+20, "600 K": 2e+20, "900 K": 3e+20}, "seebeck_coefficient_at_that_power_factor_microvolt_per_K": {"300 K": -121, "600 K": -153, "900 K": -162}, "gap_of_these_bands_eV": 0.55}, "structure": {"cell": {"a": 16.38, "b": 4.383, "c": 7.599, "beta": 115.83}, "sites": [["Y", "4i", 0.2619, 0, 0.2768], ["Sn", "2a", 0, 0, 0], ["Te", "4i", 0.1236, 0, 0.4558], ["Te", "4i", 0.3628, 0, 0.0177]], "relaxed_in": "r²SCAN+rVV10", "starting_structure": "a calculated one from the Alexandria database"}, "ground_state": {"method": "r²SCAN+rVV10", "program": "dft", "energy_above_hull_meV_per_atom": 55, "magnetic_order": "none"}, "notes_on_the_results": {"notes": ["The undoped crystal's own electrons and holes change the coefficient by 10 μV/K or more up to 10¹⁸ per cm³ at 600 K and up to 10¹⁹ at 900 K, and the second set's often at heavier doping and lower temperature too. Those values hang on the gap, and on giving electrons and holes the same relaxation time. r²SCAN usually makes a gap too narrow. HSE06 gives these bands a gap of 0.77 eV.", "The bands have a gap of 0.55 eV, against a gap of 0.64 eV without spin–orbit coupling.", "Within 0.3 eV of their bottom, the conduction bands have minima at the zone-boundary point k = (0.5, 0.5, −0.5) (2 valleys) and at Γ (one valley, 0.05 eV higher). Here k is in the reciprocal axes of the conventional cell. Valleys with a barrier of under 15 meV between them count as one.", "The undoped values hang on the gap, and the coefficient above all on the assumption that electrons and holes have the same relaxation time. At 900 K the two sets disagree even in its sign, so the bands alone don't settle it. At 300 K they hold only for a perfect crystal, since a real one's defects can outnumber so few carriers. At 300 K the coefficient can be tens of μV/K off, since the sums count no state over 18 kT from the Fermi level."]}, "run_times": {"this_property": ["r²SCAN single point, 2 runs (7 atoms): 14 s (48 k-points) and 14 s (160 k-points) on 4 vCPUs (AMD EPYC).", "r²SCAN single point with band energies (7 atoms, 96 k-points, bands at 157 k-points): 9 s on 16 vCPUs (AMD EPYC).", "r²SCAN single point with band energies, 3 runs (7 atoms, 96 k-points): from 12 s (bands at 11 k-points) to 20 s (bands at 48 k-points) on 4 vCPUs (AMD EPYC), summing to 47 s.", "r²SCAN+SOC single point with band energies, 4 runs (7 atoms, 80 k-points): from 15 s (bands at 67 k-points) to 70 s (bands at 241 k-points) on 16 vCPUs (Intel Xeon), summing to 2.8 min.", "BoltzTraP2, band interpolation and Boltzmann transport (7 atoms, 6 bands, 582 irreducible k-points): 21 s on 4 vCPUs (AMD EPYC).", "BoltzTraP2, band interpolation and search for valleys (7 atoms, 6 bands, 582 irreducible k-points): 17 s on 4 vCPUs (AMD EPYC).", "Together these used 55 vCPU-minutes."]}}